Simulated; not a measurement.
{"formula": "MgV4O8", "space_group": "Pm", "property": "orbital make-up of the electronic states", "method": {"name": "r²SCAN+U (U = 1 eV on V), with Löwdin's projections of the states", "program": "our DFT code", "known_error": "In our tests on eleven compounds of Cr to Ni, VASP's U, which acts on other orbitals than our DFT code's, gave the d states 1 to 9 points more of the valence edge, in one made the lowest empty state another band's, and moved the d states' centre up by up to 0.4 eV and the anion's p down by up to 0.6 in the five where those were compared, while another choice of orbitals often changes a share by 10 to 60% of itself."}, "notes": ["Our DFT code projects the states on free atoms' orbitals, made orthogonal by Löwdin's method, and our own script averages over energy, so counts and shares are approximate.", "A shell's centre is the mean energy of the middle 80% of its filled states, over all its element's atoms, and its marks are the means around their 10% and 90% points. Its count includes its share of the bonds, so a formally empty shell has one too.", "What a shell has below the lowest energy that is counted, as in the 2s bands of N, O and F, is left out, so its count can be short.", "Energies are from the valence-band top, and states are counted down to −12 eV. A shell may have gaps between its marks, so its centre is a mean and needn't be a level. Weight in a distant band can pull a mark far out, and the centre too.", "The U lowers the filled states of the shell that it acts on and raises the empty ones, so these figures depend on its size.", "The shares of the highest filled and the lowest empty state are means over any states that are degenerate with them. Those within 0.3 eV can differ, since a flatter band nearby can outweigh that state.", "The rest of the states lies in shells that aren't named, such as most elements' outer s, or in no orbital, as between the atoms. Most metals' empty p shells aren't projected on, so their neighbours' counts and shares take in part of that weight.", "The remaining notes are on the crystal's structure and ground state.", "In our tests on oxides, the gap in r²SCAN with a U missed measured ones by 0.5 eV on average, and was about as often too wide as too narrow.", "r²SCAN+U can choose the wrong magnetic order, or give one to a crystal that really has none."], "caution": "The crystal's structure or ground state is in some doubt; see the notes after the results.", "structure": {"cell": {"a": 5.079, "b": 3.005, "c": 9.021, "beta": 89.36}, "sites": [["Mg", "1a", 0, 0, 0], ["V", "1a", 0.0001, 0, 0.3075], ["V", "1a", 0.6039, 0, 0.7773], ["V", "1b", 0.1146, 0.5, 0.5756], ["V", "1b", 0.5065, 0.5, 0.08], ["O", "1a", 0.2525, 0, 0.4465], ["O", "1a", 0.3714, 0, 0.9533], ["O", "1a", 0.71, 0, 0.1727], ["O", "1a", 0.9385, 0, 0.6717], ["O", "1b", 0.1506, 0.5, 0.1717], ["O", "1b", 0.4157, 0.5, 0.6862], ["O", "1b", 0.7829, 0.5, 0.9134], ["O", "1b", 0.8606, 0.5, 0.4178]], "relaxed_in": "r²SCAN+U (U = 1 eV on V)", "starting_structure": "a calculated one from the Materials Project"}, "values": {"filled_shells": {"V 3d": {"electrons_per_atom": 3.0, "centre_eV": -3.5, "lower_mark_eV": -6.6, "upper_mark_eV": -0.5}, "O 2p": {"electrons_per_atom": 5.0, "centre_eV": -4.69, "lower_mark_eV": -6.6, "upper_mark_eV": -2.9}}, "shares_within_0.3_eV_of_the_valence_band_top_percent": {"V 3d": 76, "O 2p": 22, "the rest": 2}, "shares_within_0.3_eV_of_the_conduction_band_bottom_percent": {"V 3d": 83, "O 2p": 15, "the rest": 2}, "shares_of_the_highest_filled_state_percent": {"V 3d": 72, "O 2p": 26, "the rest": 2}, "shares_of_the_lowest_empty_state_percent": {"V 3d": 89, "O 2p": 10}, "other_spins_edge_below_the_valence_band_top_eV": 2.39, "other_spins_edge_above_the_conduction_band_bottom_eV": 0.94, "top_and_bottom_have_opposite_spins": false}, "ground_state": {"method": "r²SCAN+U", "program": "our DFT code", "energy_above_hull_meV_per_atom": 81, "magnetic_order": "ferromagnetic"}, "notes_on_the_results": {"notes": ["The remaining notes are on the crystal's structure and ground state.", "Another structure of this formula, one from the Materials Project in space group C2/m, lies 14 meV per atom below the crystal.", "The electrons with a U may settle in several states, and this is the lowest that a search found in this cell."]}, "run_times": {"this_property": ["Our DFT code, r²SCAN+U single point with density of states (13 atoms, 240 k-points, 1,188-point k-mesh for the density of states, spin-polarised): 89 s on 16 vCPUs (AMD EPYC)."]}}